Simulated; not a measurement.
{"formula": "Sb4O5Cl2", "space_group": "P2_1/c", "property": "relaxed structure and formation energy", "method": {"name": "r²SCAN+rVV10", "program": "our DFT code", "known_error": "On layered crystals in our tests, it missed measured formation enthalpies by 0.08 eV per atom and volumes by 1.9% on average. Its competing phases and elements may have used one too. Put on one zero, their energies agreed within 0.13 meV per atom in nine of ten, but about one magnetic run in fifty ended in another state."}, "notes": ["A learned potential took the relaxation's first steps, and DFT finished it. No distortion of lower symmetry was looked for, except any that an order of spins or orbitals brings, so the crystal may be unstable against one.", "The values with spin–orbit coupling rest on a further run, with no atom moved. All the others leave it out. In our tests on six compounds, our DFT code and VASP differed by 0.01 eV per atom on average in the coupling's effect on the formation energy.", "The hull is built from a list of measured and predicted phases of these elements, in the same method. Most of those were relaxed by a learned potential and then loosely by DFT, which in a few left the potential's cell as it was.", "A label such as Sb1 counts that element's sites, in the structure's order.", "The formation energy is relative to rhombohedral Sb, O₂ molecules and Cl₂ molecules.", "Our list of phases has no other structure of this formula, so none was compared.", "The gap in r²SCAN+rVV10 is typically 20 to 30% too narrow, by our tests.", "With spin–orbit coupling a gap in r²SCAN+rVV10 is usually too narrow, so it needn't be nearer the real one than the gap without."], "structure": {"cell": {"a": 6.246, "b": 5.135, "c": 13.42, "beta": 98.51}, "sites": [["Sb", "4e", 0.1874, 0.223, 0.5536], ["Sb", "4e", 0.2074, 0.6143, 0.8001], ["O", "2a", 0, 0, 0], ["O", "4e", 0.0708, 0.0072, 0.4186], ["O", "4e", 0.0728, 0.1632, 0.2098], ["Cl", "4e", 0.4879, 0.2073, 0.885]], "relaxed_in": "r²SCAN+rVV10", "before_relaxation": {"source": "a measured one from the Crystallography Open Database", "space_group": "P2_1/c", "cell": {"a": 6.244, "b": 5.114, "c": 13.55, "beta": 97.25}, "sites": [["Sb", "4e", 0.1871, 0.2235, 0.5489], ["Sb", "4e", 0.2033, 0.617, 0.7984], ["O", "2a", 0, 0, 0], ["O", "4e", 0.0703, 0.0048, 0.4182], ["O", "4e", 0.0745, 0.1628, 0.2111], ["Cl", "4e", 0.4893, 0.2037, 0.8843]]}}, "values": {"formation_energy_eV_per_atom": -1.405, "energy_above_hull_meV_per_atom": 0, "cohesive_energy_eV_per_atom": 3.95, "band_gap_eV": 2.91, "gap_is_direct": false, "least_direct_gap_eV": 3.33, "density_g_per_cm3": 4.98, "volume_Å3_per_atom": 19.35, "magnetic_order": "none", "formation_energy_with_spin_orbit_eV_per_atom": -1.391, "band_gap_with_spin_orbit_eV": 2.8, "least_direct_gap_with_spin_orbit_eV": 3.27, "dimensions_of_bonding": 2, "is_polar": false, "nearest_neighbours_Å": {"Sb–O": 1.91, "Sb–Cl": 2.85}, "neighbours": {"Sb1": "4 O at 1.91 to 2.39 Å and 3 Cl (1 at 3.17, 1 at 3.24 and 1 at 3.36 Å)", "Sb2": "3 O (1 at 1.98, 1 at 2.01 and 1 at 2.08 Å) and 2 Cl at 2.85 and 3.38 Å [1 more Cl at 3.61 Å]", "O1": "2 Sb at 1.91 Å (180° apart)", "O2": "3 Sb (1 at 2.01, 1 at 2.08 and 1 at 2.16 Å)", "O3": "3 Sb (1 at 1.98, 1 at 2.08 and 1 at 2.39 Å, the nearest two 136° apart)", "Cl": "5 Sb at 2.85 to 3.38 Å"}, "shortest_distances_of_other_pairs_Å": {"Sb–Sb": 3.42}, "lowest_mixture_of_other_formulas": [{"formula": "Sb3O4Cl", "space_group": "P2/c", "share_of_atoms": 0.727, "formation_energy_eV_per_atom": -1.423, "structure_is_from": "the Materials Project"}, {"formula": "SbOCl", "space_group": "P2_1/c", "share_of_atoms": 0.273, "formation_energy_eV_per_atom": -1.339, "structure_is_from": "the Materials Project"}], "energy_above_that_mixture_meV_per_atom": -5}, "measured": ["Measured at 293 K: a = 6.244 Å, b = 5.114 Å, c = 13.550 Å and β = 97.25° (Paul et al., RSC Advances, 2022; COD 7244611). The relaxed volume is 0.8% smaller. In the measured cell, the relaxed fractional coordinates put every atom within 0.07 Å of its measured place.", "The measured optical gap is 3.38 eV, from a Tauc plot that assumes a direct gap, at an unstated temperature, by diffuse reflectance, on a powder, taken here to be of the form with space group P2_1/c (Yang et al., Scientific Reports, 2016).", "Measured: band gap 3.4 eV (powder, UV-vis absorption edge).", "Measured: band gap 3.36 eV (monoclinic, powder, UV-vis diffuse reflectance).", "Measured: density 5.01 g/cm³.", "Measured: formation enthalpy -1.38 eV/atom.", "Measured: formation enthalpy -346.9 kcal/mol (298 K).", "Measured: formation enthalpy -350 kcal/mol.", "Measured: volume 19.51 Å³/atom (293 K, diffraction)."], "notes_on_the_results": {"notes": ["Through its 4 O and 3 Cl, Sb1 shares edges with 6 Sb, and corners with 7 Sb. Through its 3 O and 2 Cl, Sb2 shares edges with 3 Sb, and corners with 8 Sb (Sb–O/Cl–Sb 80 to 177°).", "The strongest bonds, judged by their lengths, form layers, and the shortest contact between those is Sb–Cl at 3.24 Å.", "The relaxed crystal is itself among the listed phases, one from the Materials Project, and the Materials Project or the COD lists a sample in its space group.", "No moments survive from a start with parallel spins.", "The band gap is indirect, from Γ to the zone-boundary point k = (0.5, 0, 0). The least direct gap lies at a point near k = (0.04, 0.03, −0.04). Here k is in the reciprocal axes of the conventional cell."]}, "run_times": {"relaxation_and_ground_state": ["Our DFT code, r²SCAN+rVV10 single point (22 atoms, 24 k-points, spin-polarised): 10 s on 16 vCPUs (AMD EPYC).", "Our DFT code, r²SCAN+rVV10 single point (22 atoms, 18 k-points): 13 s on 4 vCPUs (Intel Xeon 6975P-C).", "Our DFT code, r²SCAN+rVV10 relaxation (22 atoms, 24 k-points, 11 steps): 20 s on 16 vCPUs (AMD EPYC).", "Our DFT code, r²SCAN+rVV10 relaxation (22 atoms, 100 k-points, 2 steps): 3 s on one H100 GPU.", "Our DFT code, r²SCAN+rVV10 single point with band energies, 3 runs (22 atoms, 24 k-points): from 5 s (bands at 10 k-points) to 22 s (bands at 76 k-points) on 16 vCPUs, summing to 33 s.", "Our DFT code, r²SCAN+rVV10+SOC single point with band energies, 2 runs (22 atoms, 18 k-points): 17 s (with a search for the band edges over many further k-points) and 20 s (bands at 13 k-points) on 16 vCPUs (AMD EPYC).", "Together these used 28 vCPU-minutes and 3 s of an H100."]}}